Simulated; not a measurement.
{"what": "The passage of one W atom through monolayer 1H-WSe₂ with one W vacancy.", "series": ["Metals through monolayer 1H-WSe₂ with one W vacancy (the metal changes)", "W through openings in monolayer 1H-WSe₂ (the opening changes)", "W through sheets with one metal vacancy (the sheet changes)"], "method": "Plane-wave PAW DFT in our DFT code, with a smooth cutoff about 450 eV, Gaussian smearing of 0.01 eV, a dipole correction and a search for lower electronic states at each minimum and top. Structures, and every value that names no other method, are from r²SCAN+rVV10 on Γ alone, at its own lattice constant. The values of HSE06+rVV10, rev-vdW-DF2, RPBE are single points at those structures, and not their own minima or saddles. HSE06's rVV10 has our DFT code's own fitted damping. RPBE has no dispersion. Each value under energies includes the change that r²SCAN+rVV10 gave on a Γ-centred 3×3 k-mesh. The periodic cell is neutral, with one guest, and the sheet free-standing, with no substrate, metal film or field. Energies are static, with no zero-point or thermal terms, and with collinear spin and no spin–orbit coupling.", "search": "The learned potential PET-MAD-S 1.6 proposed the structures: it dropped the atom on up to ten spots of each face (or of one, where they're alike) and put it at 16 random places in the sheet, all within 2.5 Å of the defect's middle. The minima and tops given here were then relaxed in r²SCAN+rVV10, with every atom free and the cell fixed, the tops by a climbing elastic band. The atom was also dropped into the widest channel in r²SCAN+rVV10 itself. The path is the lowest over all those hops, which may be joined through copies by symmetry. Hops that looked far lower than the highest weren't climbed. No path was tried on which the atom stays behind in place of one of the sheet's, so a lower route may exist.", "lab_check": "The barriers are unchecked, as we found no measured one for a metal's passage through a known opening. Against related measurements, mostly on supported sheets or bulk crystals, r²SCAN+rVV10 missed two of our marks. Taking a top under the free atom's energy plus 0.3 eV as passable, it gave 4 of 5 reported outcomes (3 of them inferred with DFT's help), but not the only one that was blocked, Au at bilayer silica. For K on graphene it gave a binding 46% (0.46 eV) stronger, and a height just over 7% lower, than those on graphite, against marks of 25% and 7%. It met our marks on 6 bond lengths in graphene's holes (1.2% off on average; 4 are EXAFS fits of N-doped carbon powders) and on adatoms' sites and magnetism (5 of 6 right, but not Co's site).", "known_errors": "The search can miss a lower path or minimum. A second one, with other random starts and twice the effort, moved 5 of 58 random cases' barriers by over 0.1 eV: one down by 0.4 eV (53%), and four up by 8 to 14%. Another learned potential led DFT to a barrier over 0.1 eV lower in 2 of 27 (by 4 to 5%), and to such a deeper minimum in 1 of 28 (by 7% of its binding). Cells about twice as large moved 10 barriers by 0.05 eV on average (1.5% of their mean, but 45% of the smallest), and their binding energies by up to 7%, though the cases that depend most on the k-mesh weren't among them. In 4 cases VASP, on the same structures, differed by up to 0.02 eV in the barrier (at most 8%) and up to 0.13 eV in the binding energy (29% of that one).", "definitions": "A minimum counts if the guest has pulled none of the sheet's atoms from its place and lies within 3.3 Å of the defect's axis, or else only where no other was found. A landing is the lowest such one that an atom dropped from that side relaxed into, which can lie within the sheet, or at which the proposed paths stopped at over 2.2 Å from the middle on that side, if the way from there has the same top. A barrier is the path's top over that landing, so it leaves out the energy to get away again afterwards. The binding energy is the free atom's and the empty sheet's, less that of the deepest minimum that counts, which needn't lie on the path. A height is over the sheet's middle plane, as that lies about the atom. The solid metal is bcc W.", "empty_sheet": {"cell": "W26Se54", "unstrained_lattice_constant_A": 3.299, "faces_are_alike": false, "widest_straight_channel_radius_to_the_nuclei_A": 1.87, "cell_moment_muB": {"r²SCAN+rVV10": 0.0, "HSE06+rVV10": 0.0, "rev-vdW-DF2": 0.0, "RPBE": 0.0}, "highest_filled_and_lowest_empty_level_from_the_upper_vacuum_eV": {"r²SCAN+rVV10": [-5.15, -4.73], "HSE06+rVV10": [-5.41, -4.64]}, "about": "This is the lowest form that was found from starts near the plain cut. One whose atoms have hopped to other sites could be lower.", "largest_move_as_the_opening_relaxed_A": 0.28}, "free_atom_moment_muB": {"r²SCAN+rVV10": 6.0, "HSE06+rVV10": 6.0, "rev-vdW-DF2": 6.0, "RPBE": 6.0}, "outcome": "From above the atom relaxes as far as it does from below, so no barrier was found on the way in. What holds it back is the depth of its minimum. In r²SCAN+rVV10 the opening holds the atom 12.7 eV more tightly than the perfect sheet does, so getting away costs more than passing.", "energies": {"barrier_from_above_eV": {"r²SCAN+rVV10": 0.0}, "barrier_from_below_eV": {"r²SCAN+rVV10": 0.0}, "binding_energy_eV": {"r²SCAN+rVV10": 13.92, "HSE06+rVV10": 14.68, "rev-vdW-DF2": 14.0, "RPBE": 12.79}, "deepest_minimum_over_the_solid_metal_eV": {"r²SCAN+rVV10": -5.56}, "deepest_minimum_over_an_adatom_on_the_perfect_sheet_eV": {"r²SCAN+rVV10": -12.73, "HSE06+rVV10": -13.51, "rev-vdW-DF2": -12.68, "RPBE": -12.21}}, "agreement": {"binding_energy": "The 4 functionals span 1.89 eV (14% of r²SCAN+rVV10's value), and agree on the sign."}, "landing_from_above": {"height_A": -0.0, "nearest_neighbours_A": {"Se": [2.53, 2.53, 2.53, 2.53, 2.53, 2.53], "W": [3.3, 3.3, 3.3, 3.3, 3.3, 3.3]}, "guest_hirshfeld_moment_muB": 0.0, "guest_bader_charge_e": 1.18, "largest_move_of_a_sheet_atom_A": 0.28, "cell_moment_muB": {"r²SCAN+rVV10": 0.0, "HSE06+rVV10": 0.0, "rev-vdW-DF2": 0.0, "RPBE": 0.0}, "highest_filled_and_lowest_empty_level_from_the_upper_vacuum_eV": {"r²SCAN+rVV10": [-5.34, -3.64], "HSE06+rVV10": [-5.56, -3.5]}}, "structures": {"about": "Cartesian positions in Å, from r²SCAN+rVV10, of the guest and of 24 of the sheet's atoms about its way.", "cell": [[14.846, 8.572, 0.0], [-14.846, 8.572, 0.0], [0.0, 0.0, 17.0]], "empty": ["W 3.34 -0.06 0.00", "Se 5.00 -0.96 -1.69", "Se -3.28 1.87 1.69", "Se -3.23 1.89 -1.60", "Se 1.62 -0.92 1.52", "Se 1.77 -1.02 -1.77", "W -1.61 2.90 0.11", "Se 0.00 2.09 1.87", "Se 0.00 1.78 -1.42", "Se -1.64 4.77 -1.61", "W 1.61 2.90 0.11", "Se 3.28 1.87 1.69", "Se 3.23 1.90 -1.60", "Se 1.64 4.77 -1.61", "W -1.73 -2.85 -0.11", "Se 0.00 -3.72 1.54", "Se 0.00 -3.79 -1.74", "W 1.73 -2.85 -0.12", "Se 3.31 -3.81 1.62", "Se -3.31 -3.81 1.62", "Se -4.99 -0.96 -1.69", "W -3.34 -0.06 0.00", "Se -1.63 -0.92 1.52", "Se -1.76 -1.02 -1.76"], "landing_from_above": ["W 0.00 0.00 0.00", "W 3.30 0.00 0.00", "Se 4.95 -0.95 -1.67", "Se -3.30 1.90 1.67", "Se -3.30 1.90 -1.67", "Se 1.65 -0.95 1.67", "Se 1.65 -0.95 -1.67", "W -1.65 2.86 0.00", "Se 0.00 1.90 1.67", "Se 0.00 1.90 -1.67", "Se -1.65 4.76 -1.67", "W 1.65 2.86 0.00", "Se 3.30 1.90 1.67", "Se 3.30 1.90 -1.67", "Se 1.65 4.76 -1.67", "W -1.65 -2.86 0.00", "Se 0.00 -3.81 1.67", "Se 0.00 -3.81 -1.67", "W 1.65 -2.86 0.00", "Se 3.30 -3.81 1.67", "Se -3.30 -3.81 1.67", "Se -4.95 -0.95 -1.67", "W -3.30 0.00 0.00", "Se -1.65 -0.95 1.67", "Se -1.65 -0.95 -1.67"]}, "run_times": ["relaxation with r²SCAN+rVV10 in our DFT code (3 atoms): 8 s on 8 vCPUs (AMD EPYC).", "starting structures, relaxed by the learned potential PET-MAD-S 1.6 (80 atoms): 45 s on 4 vCPUs (AMD EPYC).", "r²SCAN+rVV10 relaxations in our DFT code, with searches for lower electronic states, 26 runs (80 to 81 atoms): 159 to 1,409 s each on 16 vCPUs (AMD EPYC).", "a search for resting places and paths, by the learned potential PET-MAD-S 1.6 (81 atoms): 244 s on 8 vCPUs (AMD EPYC).", "single points in our DFT code, with searches for lower electronic states, by r²SCAN+rVV10, rev-vdW-DF2, RPBE, 4 runs (1 to 81 atoms): 36 to 1,039 s each on 16 vCPUs (AMD EPYC).", "HSE06+rVV10 single point in our DFT code, started from r²SCAN+rVV10's, with searches for lower electronic states, 4 runs (1 to 81 atoms): 16 to 51 s each on one H200.", "r²SCAN+rVV10 relaxation of the solid metal in our DFT code (1 atoms): 9 s on 8 vCPUs (AMD EPYC)."]}